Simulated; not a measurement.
{"formula": "NbOsB", "space_group": "Pbam", "property": "orbital make-up of the electronic states", "method": {"name": "r²SCAN, with Löwdin's projections of the states", "program": "our DFT code", "known_error": "In our tests on 61 crystals, our DFT code and VASP agreed within 0.05 eV on a centre and 1 point on a share nine times in ten, but another choice of orbitals often changes a share by 10 to 60% of itself, and typically moves a centre by 0.1 eV, or by 0.3 for an early metal's d and 0.7 for a metal's p."}, "notes": ["Our DFT code projects the states on free atoms' orbitals, made orthogonal by Löwdin's method, and our own script averages over energy, so counts and shares are approximate.", "A shell's centre is the mean energy of the middle 80% of its filled states, over all its element's atoms, and its marks are the means around their 10% and 90% points. Its count includes its share of the bonds, so a formally empty shell has one too.", "Energies are from the Fermi level, and states are counted down to −12 eV, or −17 for Nb 4d and B 2p. A shell may have gaps between its marks, so its centre is a mean and needn't be a level. Weight in a distant band can pull a mark far out, and the centre too.", "Densities of states are of both spins, and are converged to about 5%, except beside narrow peaks and in dips. Those at the Fermi level are averaged over about 0.1 eV, so beside a steep edge they take in its tail.", "The rest of the states lies in shells that aren't named, such as most elements' outer s, or in no orbital, as between the atoms. Most metals' empty p shells aren't projected on, so their neighbours' counts and shares take in part of that weight.", "These states are calculated without spin–orbit coupling, which would split Os 5d."], "structure": {"cell": {"a": 9.066, "b": 15.762, "c": 3.095}, "sites": [["Nb", "4g", 0.0151, 0.094, 0], ["Nb", "4g", 0.1876, 0.7028, 0], ["Nb", "4g", 0.1998, 0.4956, 0], ["Os", "4h", 0.0161, 0.5945, 0.5], ["Os", "4h", 0.0611, 0.2347, 0.5], ["Os", "4h", 0.22, 0.8556, 0.5], ["B", "4g", 0.1092, 0.3323, 0], ["B", "4h", 0.105, 0.9977, 0.5], ["B", "4h", 0.215, 0.0978, 0.5]], "relaxed_in": "r²SCAN", "starting_structure": "a calculated one from the Materials Project"}, "values": {"filled_shells": {"Nb 4d": {"electrons_per_atom": 4.1, "centre_eV": -3.81, "lower_mark_eV": -7.6, "upper_mark_eV": -1.2}, "Os 5d": {"electrons_per_atom": 6.9, "centre_eV": -3.81, "lower_mark_eV": -6.6, "upper_mark_eV": -1.6}, "B 2p": {"electrons_per_atom": 2.5, "centre_eV": -5.05, "lower_mark_eV": -8.2, "upper_mark_eV": -2.2}}, "states_at_the_fermi_level_per_eV_per_atom": 0.33, "mean_states_per_eV_per_atom_in_ranges_from_the_fermi_level": {"−1.5 to 0 eV": 0.26, "−0.3 to 0 eV": 0.33, "0 to 0.3 eV": 0.31, "0 to 1.5 eV": 0.63}, "shares_at_the_fermi_level_percent": {"Nb 4d": 51, "Os 5d": 37, "B 2p": 8, "the rest": 4}, "states_at_the_fermi_level_per_eV_per_atom_of_its_element": {"Nb 4d": 0.51, "Os 5d": 0.37, "B 2p": 0.081}}, "ground_state": {"method": "r²SCAN", "program": "our DFT code", "energy_above_hull_meV_per_atom": 0, "magnetic_order": "none"}, "notes_on_the_results": {"notes": ["Within 1.5 eV of the Fermi level the density of states, per eV and atom and averaged over about 0.1 eV, is highest (0.93) at +1.25 eV. Within 1.5 eV of the Fermi level it is lowest (0.12) at −0.65 eV."]}, "run_times": {"this_property": ["Our DFT code, r²SCAN single point with density of states (36 atoms, 132 k-points, 840-point k-mesh for the density of states): 2.4 min on 16 vCPUs (AMD EPYC)."]}}